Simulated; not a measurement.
{"formula": "LiCaNp2O8", "space_group": "C2/m", "property": "relaxed structure and formation energy", "method": {"name": "r²SCAN", "program": "dft", "known_error": "On compounds of Pa to Cm in our tests, with or without rVV10, it missed over 50 measured formation enthalpies by 0.07 to 0.08 eV per atom and 147 volumes by 2.2% on average."}, "notes": ["A learned potential took the relaxation's first steps, and DFT finished it. No distortion of lower symmetry was looked for, except any that an order of spins or orbitals brings, so the crystal may be unstable against one.", "The values with spin–orbit coupling rest on a further run, with no atom moved and the spins started along c. All the others leave it out. With Pa to Cm we haven't tested the coupling's effect on the formation energy against measurement, and it can differ much between functionals and between programs.", "The hull is built from a list of measured and predicted phases of these elements, in the same method. Most of those were relaxed by a learned potential and then loosely by DFT, which in a few left the potential's cell as it was.", "In our tests the cohesive energies of Th to Cm missed by up to 1 eV per atom.", "The states at the Fermi level are averaged over about 0.1 eV.", "A label such as O1 counts that element's sites, in the structure's order.", "The formation energy is relative to bcc Li, fcc Ca, α-Np and O₂ molecules.", "Our list of phases has no other structure of this formula, so none was compared.", "A partly filled 5f shell has several states in r²SCAN, and a calculation can end in one that is up to 0.1 eV per atom above the lowest, with another gap and another ranking of the magnetic orders.", "The moments on neptunium are the spins alone, without the orbital moment, which opposes the spin and is usually as large or larger. The real moments on neptunium, and their order, may be quite different, or they may vanish.", "Neptunium has no stable isotope, so this crystal is radioactive.", "r²SCAN can give a metal moments that are too large, or that the real one lacks, and can choose the wrong order."], "caution": "Some of these results are doubtful; see the notes after them.", "structure": {"cell": {"a": 7.089, "b": 6.682, "c": 6.953, "beta": 92.39}, "sites": [["Li", "2a", 0, 0, 0], ["Ca", "2c", 0, 0, 0.5], ["Np", "4i", 0.4981, 0, 0.2448], ["O", "4i", 0.3198, 0, 0.0135], ["O", "4i", 0.3228, 0, 0.5145], ["O", "8j", 0.0002, 0.2204, 0.7591]], "relaxed_in": "r²SCAN", "before_relaxation": {"source": "a calculated one from the Alexandria database", "space_group": "C2/m", "cell": {"a": 7.202, "b": 6.795, "c": 6.963, "beta": 91.45}, "sites": [["Li", "2a", 0, 0, 0], ["Ca", "2c", 0, 0, 0.5], ["Np", "4i", 0.499, 0, 0.2456], ["O", "4i", 0.3236, 0, 0.0092], ["O", "4i", 0.3241, 0, 0.5096], ["O", "8j", 0.0001, 0.2209, 0.7585]]}}, "values": {"formation_energy_eV_per_atom": -2.869, "energy_above_hull_meV_per_atom": 64, "cohesive_energy_eV_per_atom": 5.8, "band_gap_eV": 0.0, "states_at_fermi_level_per_eV_per_atom": 0.55, "unenhanced_sommerfeld_coefficient_mJ_per_K2_per_mol_of_atoms": 1.31, "density_g_per_cm3": 6.55, "volume_Å3_per_atom": 13.71, "magnetic_order": "ferromagnetic", "kind_of_order_is_decided_in_this_method": false, "net_moment_μB_per_formula_unit": 1.0, "formation_energy_with_spin_orbit_eV_per_atom": -2.916, "band_gap_with_spin_orbit_eV": 0.0, "states_at_fermi_level_with_spin_orbit_per_eV_per_atom": 0.6, "dimensions_of_bonding": 3, "is_polar": false, "nearest_neighbours_Å": {"Np–O": 1.87, "Li–O": 2.23, "Ca–O": 2.29}, "neighbours": {"Li": "6 O (4 at 2.23 and 2 at 2.27 Å) [LiO₆ octahedron, angles 83 to 97°]", "Ca": "6 O (2 at 2.29 and 4 at 2.33 Å) [CaO₆ octahedron, angles 79 to 101°]", "Np": "6 O at 1.87 to 2.29 Å [NpO₆ octahedron, uneven bonds, angles 71 to 108°]", "O1": "2 Np at 2.00 and 2.26 Å and 1 Li at 2.27 Å", "O2": "2 Np at 2.06 and 2.29 Å and 1 Ca at 2.29 Å", "O3": "1 Np at 1.87 Å, 1 Li at 2.23 Å and 1 Ca at 2.33 Å"}, "shortest_distances_of_other_pairs_Å": {"Np–Np": 3.41, "Li–Ca": 3.48, "Li–Np": 3.75, "Ca–Np": 3.78}, "lowest_mixture_of_other_formulas": [{"formula": "CaNpO4", "space_group": "P2_1/c", "share_of_atoms": 0.5, "formation_energy_eV_per_atom": -3.252, "structure_is_from": "Alexandria"}, {"formula": "Li2NpO4", "space_group": "Pnma", "share_of_atoms": 0.292, "formation_energy_eV_per_atom": -2.779, "structure_is_by_analogy": true}, {"formula": "NpO3", "space_group": "I4/mcm", "share_of_atoms": 0.167, "formation_energy_eV_per_atom": -2.971, "structure_is_by_analogy": true}, {"formula": "O2", "space_group": "C2/m", "share_of_atoms": 0.042, "formation_energy_eV_per_atom": -0.028, "structure_is_from": "the Materials Project"}], "energy_above_that_mixture_meV_per_atom": 64}, "notes_on_the_results": {"notes": ["Through its 6 O, Li shares edges with 2 Ca, and corners with 8 Np. Through its 6 O, Ca shares edges with 2 Li, and corners with 8 Np. Through its 6 O, Np shares edges with 2 Np, and corners with 4 Li and 4 Ca.", "The magnetic order is undecided, since the lowest states are too close to rank with confidence.", "Any gap is under 0.05 eV. Its Fermi level lies about 0.2 eV above a gap of about 0.6 eV, with 1 electron between them for every 12 atoms, and about 0.1 eV below a gap of about 0.8 eV, with 1 hole between them for every 12 atoms. r²SCAN puts the filled 5f levels of neptunium too high and the empty ones too low, which can close a gap, and then makes its magnetic order unreliable. Such salts are usually insulators, so the real crystal may well have a gap."]}, "run_times": {"relaxation_and_ground_state": ["The learned potential PET-OMat, first guess at the structure, which DFT may not use (12 atoms): 6 s on 4 vCPUs (AMD EPYC).", "r²SCAN single point, 6 runs (12 atoms): from 23 s (108 k-points, light settings) to 91 s (108 k-points, spin-polarised, light settings) on 4 vCPUs (Intel Xeon), summing to 5.0 min.", "r²SCAN single point, 26 runs (spin-polarised): from 14 s (24 atoms, 60 k-points, light settings) to 3.3 min (24 atoms, 54 k-points, light settings) on 16 vCPUs (Intel Xeon), summing to 23 min.", "r²SCAN relaxation, 3 runs (spin-polarised): from 65 s (24 atoms, 128 k-points, 2 steps) to 5.0 min (24 atoms, 60 k-points, 8 steps) on 16 vCPUs (Intel Xeon), summing to 9.6 min.", "r²SCAN single point with band energies, 2 runs (12 atoms, 576 k-points, spin-polarised): 46 s (bands at 10 k-points) and 95 s (bands at 392 k-points) on 16 vCPUs (Intel Xeon).", "r²SCAN single point with density of states (12 atoms, 108 k-points, 864-point k-mesh for the density of states, spin-polarised): 20 s on 16 vCPUs (AMD EPYC).", "r²SCAN+SOC single point with density of states (12 atoms, 108 k-points, 864-point k-mesh for the density of states): 4.5 min on 16 vCPUs (Intel Xeon).", "Together these used 11 vCPU-hours."]}}